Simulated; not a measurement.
{"property": "core-level binding energies and their shifts (XPS)", "surface": "Si(100)-(2×1), with one OH and one H on each dimer, and every OH on the same side of the row", "species": "ClF3 (chlorine trifluoride), after a reaction on the surface. It is split into Cl (bonded to the surface's Si) and 3 × F (bonded to the surface's Si). Within the adsorbate 3 Cl–F bonds opened. Within the slab 2 Si–Si bonds opened.", "structure_from": "r²SCAN+rVV10 in our DFT code relaxed it, after a search with a learned potential. That search was for the whole adsorbate and met this product on the way, so other products may lie lower, and the barrier to it wasn't calculated. In that functional it lies at -11.18 eV from the clean slab and the free adsorbate.", "series": ["Core levels of the products of the adsorption of fluorinating gases on Si(100)-(2×1), with one OH and one H on each dimer, and every OH on the same side of the row, changing the gas", "Core levels of the products of the adsorption of the compounds MF3 on Si(100)-(2×1), with one OH and one H on each dimer, and every OH on the same side of the row, changing the central atom M", "Core levels of the products of the adsorption of ClF3 on the hydroxylated (100) faces of Si and Ge, changing the share of Ge", "Core levels of the products of the adsorption of ClF3 on Si(100), changing how the surface is ended"], "slab": "The slab was cut from the bulk crystal, with 7 atomic layers and an H-capped back. The lowest 2 layers and their H are held. The best arrangements from annealing with the learned potential PET-MAD-S were at most 0.01 eV lower in DFT. Here its cell has 56 Si, 24 H, 4 O, Cl and 3 F in all, on 1.18 nm², which makes 0.85 of the added species per nm². The clean face is metastable, as a rearranged form of a slab of 84 atoms lies about 0.8 eV lower in r²SCAN+rVV10.", "definition": "A binding energy is the energy that takes one electron out of that atom's core shell, with the other electrons relaxed and the nuclei held, as in the main line of an X-ray photoelectron spectrum (XPS). It counts from the clean face's vacuum level, with the substrate's own lines held where they are on the clean face, as spectra are aligned in practice. A measured spectrum counts from the sample's Fermi level, and so lies several eV lower, so it's the distances between the lines here, the substrate's included, that compare with one. A shift is this line less the other, so that a positive one is a higher binding energy. Its initial-state part is the change in the depth of the shell's Kohn–Sham level without a hole, and its final-state part is the rest, which is negative where the hole is better screened. Satellites, multiplets and vibrations are left out.", "method": "Plane-wave PAW DFT in VASP 6.6.1, in r²SCAN, HSE06 and PBEsol, all on that one structure, with a cutoff of 450 eV, real-space projectors, Gaussian smearing of 0.05 eV, a shifted 2×2 mesh, and the Coulomb kernel cut off across the vacuum. The PAW files are Si_GW, H, O, Cl_GW and F. Each energy is the difference of two self-consistent total energies, with and without the hole (ΔSCF). The hole is spherical and has no spin, and the rest of the core is frozen. The runs have no spin. The electron leaves the slab. Our own classical correction turns the thin slab, with a hole in every cell, into a thick solid with one hole. It treats the hole as a charge in a layered dielectric (after Komsa and Pasquarello, Phys. Rev. Lett. 110, 095505, 2013), whose permittivity is the slab's own answer to a field in r²SCAN. With a hole the bands' fillings are held, with few or no empty bands, so VASP's warnings of too few bands and of their order are expected. The energy is minimised until a step gains under 3 meV, or for at most 16 steps (twice, if those still gain over 30), in PBEsol from the ground state's orbitals, and then in each other functional from the last one's. That aims at the state which grows out of the ground state, though where the hole pulls an empty level down, electrons can drift into it. HSE06 took one point of that mesh, plus r²SCAN's change from there to the whole mesh. Charges are Bader's, from critic2, and count the hole's own. They're only a rough guide to a shift, since a hole makes its atom's basin swell, and the border between two atoms of one element moves easily. So a species' gain of Bader electrons overstates what the hole draws from the slab, most of all where its atom is bonded to the surface. A bond here is a distance within about 0.4 Å of the sum of two covalent radii.", "scale": "The calculation gives only differences, so each functional is made to match one measured line of each element, which no shift depends on: Cl 2p3/2 at 207.39 eV in HCl gas (as given by Beach, 1985); F 1s at 694.31 eV in HF gas (as given by Beach, 1985); Si 2p3/2 at 107.1 eV in SiH4 gas (our estimate from the 107.3 eV that Ozaki et al., 2016 give for Si 2p, which we take for the doublet's centre).", "known_errors": "Our lab check was on bare and ended faces of Si, Ge, diamond and SiC, small organic molecules on Si and Ge, and bare III–V faces. r²SCAN missed 31 measured shifts between two lines of one element in one sample by 0.12 eV on average, or 25% of their mean size (HSE06 by 0.12 eV and PBEsol by 0.14 eV), and by 0.6 at most, and had the right sign in 24 of the 25 of 0.2 eV or more. It missed 6 distances between lines of unlike elements by 0.17 eV on average, or 0.06% (HSE06 by 0.16 eV and PBEsol by 0.24 eV), and by 0.3 at most. In a change of those from one species or surface to another it missed by 0.23 eV, or 25% of the changes' mean size. That met our own marks. On the molecules by which we chose the PAW files, r²SCAN's shifts differed on average from those of all-electron PySCF, whose whole core relaxes, by 0.09 eV for Cl (3%; 7 molecules; 0.03 eV in the final-state part alone), 0.03 eV for F (3%; 8 molecules; 0.01 eV in the final-state part alone) and 0.18 eV for Si (7%; 6 molecules; 0.11 eV in the final-state part alone). In tests on a few insulators and semiconductors, a line moved by 0.03 eV on average and 0.16 at most with the holes twice as far apart, at the same coverage (21 holes, in PBEsol); by 0.03 eV on average and 0.10 at most with a thicker slab (9 holes, in PBEsol); by 0.01 eV on average and 0.08 at most with a finer k-mesh (15 holes, in PBEsol); by 0.03 eV on average and 0.13 at most with a cutoff of 600 eV and exact projectors (9 holes, in r²SCAN). No shift of a surface species from a free molecule was checked against measurements, and such a one also has the error of the face's vacuum level. The lines are for this coverage, and include the field of the species in the other cells. In three PBEsol tests outside metals, a quarter of the coverage moved a line by 0.14 to 0.37 eV, or 14 to 27% of the species' change to the vacuum level. A line also depends on its structure: bonds 0.02 Å shorter moved one molecule's Hf 4f by 0.22 eV.", "substrate": {"about": "Its own lines are of a hole on one atom near the clean slab's middle, which is only 6 Å under its outermost atoms, moved by their initial-state shifts to the mean of that element's atoms there.", "binding_energy_eV": {"Si 2p3/2": {"r²SCAN": 103.57, "HSE06": 103.68, "PBEsol": 103.71}}, "standard_deviation_of_those_atoms'_levels_in_r²SCAN_eV": {"Si": 0.15}, "electronic_permittivity_in_the_slab's_middle_in_r²SCAN": 11.4, "change_of_the_vacuum_level_from_the_clean_face's_in_r²SCAN_eV": 0.56}, "lines": [{"line": "Cl 2p3/2", "atom": "Cl1", "which_is": "Cl, bonded to Si of the surface", "atoms_like_it_with_itself": 1, "bond_lengths_ang": {"surface Si": [2.03]}, "height_over_the_clean_face's_outermost_heavy_atom_ang": 0.9, "binding_energy_eV": {"r²SCAN": 204.22, "HSE06": 204.19, "PBEsol": 204.17}, "shifts": [{"from": "free ClF3's Cl bonded to 3 F", "eV": {"r²SCAN": -8.57, "HSE06": -8.93, "PBEsol": -8.41}, "initial-state_part_in_r²SCAN_eV": -6.43, "final-state_part_in_r²SCAN_eV": -2.14}], "in_r²SCAN": {"bader_charge_without_and_with_the_hole_e": [-0.73, 0.03], "species'_gain_of_bader_electrons_with_the_hole": 0.23, "correction_for_the_hole's_images_already_included_eV": 2.86}}, {"line": "F 1s", "atom": "F2", "which_is": "F, bonded to Si of the surface", "atoms_like_it_with_itself": 3, "bond_lengths_ang": {"surface Si": [1.62]}, "height_over_the_clean_face's_outermost_heavy_atom_ang": -1.7, "binding_energy_eV": {"r²SCAN": 689.65, "HSE06": 689.55, "PBEsol": 689.57}, "shifts": [{"from": "free ClF3's F bonded to Cl (the mean of 3 such atoms, at 693.16 eV in r²SCAN, which lie from 692.35 to 694.77)", "eV": {"r²SCAN": -3.51, "HSE06": -3.56, "PBEsol": -3.6}, "initial-state_part_in_r²SCAN_eV": -1.81, "final-state_part_in_r²SCAN_eV": -1.7}], "in_r²SCAN": {"bader_charge_without_and_with_the_hole_e": [-0.87, -0.07], "species'_gain_of_bader_electrons_with_the_hole": 0.19, "range_of_the_like_atoms'_initial-state_shifts_from_this_one_eV": [-0.21, 0.19], "correction_for_the_hole's_images_already_included_eV": 2.38}}, {"line": "Si 2p3/2", "atom": "Si3", "which_is": "surface Si bonded to O and Si, and to F and Cl of the species", "atoms_like_it_with_itself": 1, "bond_lengths_ang": {"O": [1.64], "Si": [2.34], "species F": [1.6], "species Cl": [2.03]}, "height_over_the_clean_face's_outermost_heavy_atom_ang": 0.6, "binding_energy_eV": {"r²SCAN": 106.85, "HSE06": 106.92, "PBEsol": 106.68}, "shifts": [{"from": "the substrate's own line", "eV": {"r²SCAN": 3.28, "HSE06": 3.23, "PBEsol": 2.97}, "initial-state_part_in_r²SCAN_eV": 1.75, "final-state_part_in_r²SCAN_eV": 1.53}], "in_r²SCAN": {"bader_charge_without_and_with_the_hole_e": [2.21, 1.91], "correction_for_the_hole's_images_already_included_eV": 2.76}}, {"line": "Si 2p3/2", "atom": "Si4", "which_is": "surface Si bonded to 3 Si, and to F of the species", "atoms_like_it_with_itself": 2, "bond_lengths_ang": {"Si": [2.33, 2.34, 2.39], "species F": [1.62]}, "height_over_the_clean_face's_outermost_heavy_atom_ang": -2.8, "binding_energy_eV": {"r²SCAN": 104.55, "HSE06": 104.66, "PBEsol": 104.58}, "shifts": [{"from": "the substrate's own line", "eV": {"r²SCAN": 0.98, "HSE06": 0.98, "PBEsol": 0.87}, "initial-state_part_in_r²SCAN_eV": 0.59, "final-state_part_in_r²SCAN_eV": 0.39}], "in_r²SCAN": {"bader_charge_without_and_with_the_hole_e": [0.69, -0.35], "range_of_the_like_atoms'_initial-state_shifts_from_this_one_eV": [0.0, 0.12], "correction_for_the_hole's_images_already_included_eV": 2.31}}], "agreement_of_the_functionals": {"shifts_whose_sign_they_agree_on": 4, "shifts_whose_sign_they_disagree_on": 0, "their_mean_span": "0.26 eV, or 6% of the shifts' mean size"}, "clean_face's_top_atoms'_binding_energies_in_r²SCAN_eV": ["Si bonded to O and 3 Si, 1.5 Å deep: 104.55", "Si bonded to H and 3 Si, 1.5 Å deep: 103.77", "Si bonded to 4 Si, 2.8 Å deep: 103.48"], "structure": {"about": "In Å, with z along the outward normal. The atoms with lines are numbered, and the rest of the species and the slab's nearest atoms follow.", "cell_ang": [[10.872, 0.0, 0.0], [0.0, 10.872, 0.0], [0.0, 0.0, 23.0]], "atoms": ["Cl1 0.00 0.00 0.00", "F2 -2.05 -0.85 -2.61", "Si3 -0.02 -2.01 -0.30", "Si4 -3.12 -1.46 -3.67", "F -1.42 1.43 -2.36", "F 0.85 -2.67 0.86", "Si -0.35 1.72 -3.54", "O -1.57 -2.52 -0.07", "H -1.65 -3.46 0.08", "Si -1.76 -2.64 -5.14", "Si -4.05 -3.19 -2.40", "Si 0.97 -2.70 -2.30", "Si -4.47 0.12 -4.86", "H 1.97 -3.71 -1.82", "Si -1.77 2.93 -4.98", "Si 1.55 2.47 -2.37", "H -3.74 -2.35 -0.36", "O -4.46 -2.76 -0.85", "O 1.19 3.05 -0.86"]}, "run_times": ["the ground state of a slab in VASP, in PBEsol and then r²SCAN, with its answer to a field (88 atoms): 434 s on 16 vCPUs (Intel Xeon).", "the ground state of a slab in VASP, in PBEsol and then r²SCAN and then HSE06 (88 atoms): 765 s on 16 vCPUs (AMD EPYC).", "a core hole of a slab in VASP, in PBEsol and then r²SCAN, 4 runs (88 atoms): 174 to 214 s each on 16 vCPUs (AMD EPYC, Intel Xeon).", "a core hole of a slab in VASP, in PBEsol and then r²SCAN and then HSE06, 4 runs (88 atoms): 267 to 438 s each on 16 vCPUs (AMD EPYC, Intel Xeon)."]}